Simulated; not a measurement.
{"formula": "Ca2PtSi2", "space_group": "C2/m", "property": "orbital make-up of the electronic states", "method": {"name": "r²SCAN, with Löwdin's projections of the states", "program": "our DFT code", "known_error": "In our tests on 61 crystals, our DFT code and VASP agreed within 0.05 eV on a centre and 1 point on a share nine times in ten, but another choice of orbitals often changes a share by 10 to 60% of itself, and typically moves a centre by 0.1 eV, or by 0.3 for an early metal's d and 0.7 for a metal's p."}, "notes": ["Our DFT code projects the states on free atoms' orbitals, made orthogonal by Löwdin's method, and our own script averages over energy, so counts and shares are approximate.", "A shell's centre is the mean energy of the middle 80% of its filled states, over all its element's atoms, and its marks are the means around their 10% and 90% points. Its count includes its share of the bonds, so a formally empty shell has one too.", "Energies are from the Fermi level, and states are counted down to −12 eV, or −17 for Si 3p. A shell may have gaps between its marks, so its centre is a mean and needn't be a level. Weight in a distant band can pull a mark far out, and the centre too.", "Densities of states are of both spins, and are converged to about 5%, except beside narrow peaks and in dips. Those at the Fermi level are averaged over about 0.1 eV, so beside a steep edge they take in its tail.", "The rest of the states lies in shells that aren't named, such as most elements' outer s, or in no orbital, as between the atoms. Most metals' empty p shells aren't projected on, so their neighbours' counts and shares take in part of that weight.", "The empty d shell of Ca is projected on for the shares, and not for the counts.", "The d shell of Ca is wide enough to take in part of the neighbours' states, so its weight at the Fermi level can be too high.", "These states are calculated without spin–orbit coupling, which would split Pt 5d."], "caution": "The crystal's structure or ground state is in some doubt; see the notes after the results.", "structure": {"cell": {"a": 11.377, "b": 4.312, "c": 8.922, "beta": 107.79}, "sites": [["Ca", "4i", 0.1064, 0, 0.3934], ["Ca", "4i", 0.1403, 0, 0.9984], ["Pt", "4i", 0.2337, 0, 0.7352], ["Si", "4i", 0.3721, 0, 0.2857], ["Si", "4i", 0.4601, 0, 0.8487]], "relaxed_in": "r²SCAN", "starting_structure": "a calculated one from the Alexandria database"}, "values": {"filled_shells": {"Pt 5d": {"electrons_per_atom": 9.2, "centre_eV": -3.9, "lower_mark_eV": -5.1, "upper_mark_eV": -2.3}, "Si 3p": {"electrons_per_atom": 3.4, "centre_eV": -2.96, "lower_mark_eV": -6.1, "upper_mark_eV": -0.7}}, "states_at_the_fermi_level_per_eV_per_atom": 0.39, "mean_states_per_eV_per_atom_in_ranges_from_the_fermi_level": {"−1.5 to 0 eV": 0.42, "−0.3 to 0 eV": 0.35, "0 to 0.3 eV": 0.41, "0 to 1.5 eV": 0.41}, "shares_at_the_fermi_level_percent": {"Si 3p": 41, "Ca 3d": 29, "Pt 5d": 11, "the rest": 18}, "states_at_the_fermi_level_per_eV_per_atom_of_its_element": {"Ca 3d": 0.28, "Pt 5d": 0.22, "Si 3p": 0.4}}, "ground_state": {"method": "r²SCAN", "program": "our DFT code", "energy_above_hull_meV_per_atom": 100, "magnetic_order": "none"}, "notes_on_the_results": {"notes": ["Within 1.5 eV of the Fermi level the density of states, per eV and atom and averaged over about 0.1 eV, is highest (0.68) at the lower end of that range. Within 1.5 eV of the Fermi level it is lowest (0.24) at +1.40 eV.", "The remaining notes are on the crystal's structure and ground state.", "Another structure of this formula, one from OQMD in space group C2/m too but with its atoms arranged differently, lies 66 meV per atom below the crystal."]}, "run_times": {"this_property": ["Our DFT code, r²SCAN single point with density of states, 2 runs (10 atoms, 405 k-points, 2,048-point k-mesh for the density of states): 20 s each on 16 vCPUs (AMD EPYC).", "Of these, the runs added for the analysis of the shells (methods run: r²SCAN) used 5.3 vCPU-minutes.", "Of these, the runs added for the analysis of the Fermi level (methods run: r²SCAN) used 5.3 vCPU-minutes.", "A calculation may also rest on runs that weren't added for it."]}}